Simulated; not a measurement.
{"formula": "NbSe3", "space_group": "P2_1/m", "property": "lattice thermal conductivity", "of": {"temperature_K": 600}, "method": {"name": "the phonons' Boltzmann equation with three-phonon, four-phonon and isotope scattering but none by electrons, and wave-like tunnelling between branches, on forces from r²SCAN+rVV10", "program": "The DFT code, phono3py 4.13 and FourPhonon 1.3, with our own scripts for the force constants", "known_error": "In our test on six metals, against the lattice's part in published calculations that have the electrons' scattering, three came within 15% and three were about 2 to 4 times too high, and four carbides and nitrides that we checked for their high values were 4 to 9 times too high."}, "notes": ["The conductivity is a mean over directions, for the perfect lattice as it is at 0 K, whether or not that survives to this temperature.", "The force constants were fitted to the forces in 70 randomly displaced supercells, without the long-range forces of Born charges, which need a gap.", "Across weak bonds the value is the least sure: in three layered crystals, other random supercells moved it by 11 to 24%, and the ratio of the best direction to the worst by up to 37%.", "The strongest bonds set the cubic forces' share, which says little of a loosely held atom.", "The carriers' medians are weighted by the heat that each mode carries, and that of the free path needn't be the product of the other two. These medians follow whichever modes still carry the heat, so more scattering can raise them.", "The carriers' speed along a direction is only its part that way, and the figures that name no direction are of the mean.", "Branches are counted from the lowest at each wavevector.", "The phonons' mesh has 255 wavevectors, and a listed mode's share of the heat is that of all its equivalent wavevectors together. The modes nearest Γ also stand for the longer waves that the mesh misses, so their shares, and those of the lowest frequencies, depend on the mesh.", "Tunnelling between branches is in the conductivity, and is left out of the shares of the heat and of the medians.", "The grains' walls are taken to scatter every phonon. The values by axis within one grain have the bulk crystal's tunnelling.", "An element's sites are numbered in the order in which the structure lists them.", "The heat capacity and the diffusivity too are the vibrations' alone.", "The supercells' electrons are smeared by 0.2 eV, which weakens any anomaly that comes from the Fermi surface.", "Wavevectors q are in the reciprocal axes of the conventional cell."], "values": {"conductivity_W_per_m_K": 2.1, "conductivity_by_axis_W_per_m_K": {"a": 0.62, "b": 4.3, "c": 1.1}, "principal_conductivities_W_per_m_K": [0.51, 1.4, 4.3], "isotopically_pure_conductivity_W_per_m_K": 2.1, "conductivity_in_100_nm_grains_W_per_m_K": 1.6, "conductivity_by_axis_within_one_100_nm_grain_W_per_m_K": {"a": 0.4, "b": 3.4, "c": 0.7}, "frequency_below_which_heat_is_carried_in_100_nm_grains_cm-1": {"50%": 52, "90%": 159}, "percent_of_heat_by_the_lowest_three_branches_in_100_nm_grains": 47, "lattice_thermal_diffusivity_mm2_per_s": 1.1, "isochoric_heat_capacity_MJ_per_m3_K": 1.88, "heat_carriers": {"median_free_path_nm": 25, "median_speed_km_per_s": 2.0, "median_lifetime_ps": 11, "percent_of_heat_capacity_that_carries_half_the_heat": 0.88}, "heat_carriers_along_the_best_direction": {"median_speed_km_per_s": 1.7, "median_lifetime_ps": 7.0, "percent_of_heat_capacity_that_carries_half_the_heat": 1.3}, "heat_carriers_along_the_worst_direction": {"median_speed_km_per_s": 1.2, "median_lifetime_ps": 31, "percent_of_heat_capacity_that_carries_half_the_heat": 0.08}, "frequency_below_which_heat_is_carried_cm-1": {"50%": 38, "90%": 139}, "percent_of_heat_by_frequency_cm-1": {"0 to 20": 17, "20 to 40": 36, "40 to 60": 14, "60 to 80": 10, "80 to 100": 6, "100 to 120": 4, "120 to 140": 3, "140 to 160": 3, "160 to 180": 2, "over 180": 5}, "percent_of_heat_by_branch": {"1": 21, "2": 21, "3": 16, "4": 5, "5": 7, "6": 2, "7 to 72": 27}, "modes_that_carry_the_most_heat": [{"branch": 3, "at": "q = (0, 1/17, 0)", "equivalent_wavevectors": 2, "frequency_cm-1": 28, "speed_km_per_s": 4.7, "lifetime_ps": 34, "percent_of_heat": 3.6}, {"branch": 3, "at": "q = (1/5, 1/17, −1/3)", "equivalent_wavevectors": 4, "frequency_cm-1": 31, "speed_km_per_s": 3.8, "lifetime_ps": 23, "percent_of_heat": 3.5}, {"branch": 2, "at": "q = (0, 0, 1/3)", "equivalent_wavevectors": 2, "frequency_cm-1": 17, "speed_km_per_s": 2.4, "lifetime_ps": 70, "percent_of_heat": 2.8}, {"branch": 2, "at": "q = (0, 1/17, 0)", "equivalent_wavevectors": 2, "frequency_cm-1": 14, "speed_km_per_s": 2.6, "lifetime_ps": 80, "percent_of_heat": 2.6}, {"branch": 1, "at": "q = (1/5, 0, 0)", "equivalent_wavevectors": 2, "frequency_cm-1": 14, "speed_km_per_s": 2.2, "lifetime_ps": 66, "percent_of_heat": 2.1}, {"branch": 1, "at": "q = (0, 1/17, 0)", "equivalent_wavevectors": 2, "frequency_cm-1": 10, "speed_km_per_s": 2.0, "lifetime_ps": 88, "percent_of_heat": 1.8}, {"branch": 3, "at": "q = (1/5, 1/17, 0)", "equivalent_wavevectors": 4, "frequency_cm-1": 33, "speed_km_per_s": 3.2, "lifetime_ps": 17, "percent_of_heat": 1.7}, {"branch": 3, "at": "q = (1/5, 0, 0)", "equivalent_wavevectors": 2, "frequency_cm-1": 22, "speed_km_per_s": 3.1, "lifetime_ps": 24, "percent_of_heat": 1.5}], "heat_capacity_weighted_anharmonic_linewidth_percent_of_frequency": 2.6, "cubic_forces_at_classical_thermal_displacements_percent_of_harmonic": 21, "four_phonon_percent_of_heat_carrying_phonons_scattering": 7, "tunnelling_percent_of_conductivity": 10}, "structure": {"cell": {"a": 10.087, "b": 3.495, "c": 15.586, "beta": 108.17}, "sites": [["Nb", "2e", 0.0351, 0.25, 0.3825], ["Nb", "2e", 0.3338, 0.25, 0.0389], ["Nb", "2e", 0.3886, 0.25, 0.7066], ["Se", "2e", 0.1235, 0.25, 0.5671], ["Se", "2e", 0.406, 0.25, 0.2241], ["Se", "2e", 0.4619, 0.25, 0.906], ["Se", "2e", 0.5807, 0.25, 0.4124], ["Se", "2e", 0.7551, 0.25, 0.586], ["Se", "2e", 0.7784, 0.25, 0.2518], ["Se", "2e", 0.8281, 0.25, 0.0754], ["Se", "2e", 0.8394, 0.25, 0.9254], ["Se", "2e", 0.934, 0.25, 0.7368]], "relaxed_in": "r²SCAN+rVV10", "starting_structure": "a measured one from the Crystallography Open Database"}, "ground_state": {"method": "r²SCAN+rVV10", "program": "dft", "energy_above_hull_meV_per_atom": 0, "magnetic_order": "none"}, "notes_on_the_results": {"notes": ["The direction of the lowest principal value lies 21° from a.", "In r²SCAN+rVV10 the crystal has no gap, or one of under 0.1 eV. Heat that electrons carry, which is most of a good metal's, is left out, and so is their scattering of phonons. In our test, InAs, InSb and black phosphorus, whose calculated gaps are under 0.1 eV, came within 13% of their measured conductivities. Cu, TiC and θ-TaN came within 15% of the lattice's part in published calculations that have that scattering, but W was 4 times as high. Al was about 2 to 3.5 times as high as published even without it. TiN, HfN, TaC and NbC, which were checked for their high values, were 4 to 9 times as high as published lattice parts.", "The conductivity would be 7% higher without four-phonon scattering, and unchanged in the relaxation-time approximation.", "Our own correction for the longest sound waves, which phono3py's mesh samples poorly, gives 13% of the conductivity.", "Tunnelling isn't calculated again for the mean values without four-phonon scattering, with one isotope of each element and in grains, but is held at 0.20 W/(m K).", "By the fitted force constants, the lowest optical mode at Γ is 41 cm⁻¹, with 73% of its kinetic energy on Se (16% on Se5 and 15% on Se6) and 27% on Nb (19% on Nb3); and the lowest mode of the waves that double the cell, at q = (1/2, 0, 1/2), is 17 cm⁻¹, moving the atoms mostly along b, with 72% of its kinetic energy on Se and 28% on Nb (11% on Nb1). Under 40 cm⁻¹ the fit can be off by tens of cm⁻¹, and can hide a weak instability.", "A separate calculation of its harmonic spectrum, by frozen waves, found no imaginary mode at its own wavevectors."]}, "run_times": {"this_property": ["Drawing of randomly displaced supercells: 2 s on 4 vCPUs (Intel Xeon).", "r²SCAN+rVV10 single point, 74 runs: from 64 s (72 atoms, 18 k-points) to 3.0 min (120 atoms, 24 k-points) on 16 vCPUs, summing to 2.0 h.", "phono3py and FourPhonon, phonon Boltzmann transport with three-phonon scattering and randomly sampled four-phonon processes, after a fit of force constants to given forces (24 atoms, 255 three-phonon q-points): 8.7 min on 16 vCPUs (AMD EPYC).", "Together these used 35 vCPU-hours."]}}